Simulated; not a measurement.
{"formula": "HgCd3Te4", "space_group": "P-4m2", "property": "band gap", "method": {"name": "HSE06, without phonons or spin–orbit coupling, but for the values that name the coupling", "program": "dft", "known_error": "In our tests on 150 semiconductors to which it gave 1 to 4 eV, HSE06 missed the measured gap by 0.3 eV on average, and was up to about 1 eV too narrow in ionic ones."}, "notes": ["The change that spin–orbit coupling makes to the gap is from HSE06 made self-consistent with it.", "In our tests on 16 gaps under 4 eV, HSE06 with the coupling was 0.2 eV narrower than measured on average, and it can be 1 eV narrower in an ionic crystal.", "The remaining notes are on the crystal's structure and ground state.", "The ground state's two gaps alone don't show whether spin–orbit coupling has inverted the bands."], "values": {"band_gap_eV": 1.11, "gap_type": "direct", "valence_top_at": "Γ", "conduction_bottom_at": "Γ", "least_direct_gap_eV": 1.11, "band_gap_with_spin_orbit_eV": 0.82, "least_direct_gap_with_spin_orbit_eV": 0.82}, "measured": ["Measured on Cd0.75Hg0.25Te (alloy, F-43m): optical gap 1.03 eV (film, electrodeposited, annealed at 300 C, optical absorption).", "Measured on Cd0.75Hg0.25Te (alloy, F-43m): optical gap 1.15 eV (film, electrodeposited as x = 0.72, annealed at 300 C with Hg loss, optical absorption)."], "structure": {"cell": {"a": 4.612, "c": 13.029}, "sites": [["Hg", "1a", 0, 0, 0], ["Cd", "1d", 0, 0, 0.5], ["Cd", "2f", 0.5, 0.5, 0.2501], ["Te", "2g", 0, 0.5, 0.1256], ["Te", "2g", 0, 0.5, 0.625]], "relaxed_in": "r²SCAN+rVV10", "starting_structure": "a calculated one from the Alexandria database"}, "ground_state": {"method": "r²SCAN+rVV10", "program": "dft", "energy_above_hull_meV_per_atom": 3, "band_gap_eV": 0.71, "band_gap_with_spin_orbit_eV": 0.46, "magnetic_order": "none"}, "run_times": {"this_property": ["HSE06 single point, 3 runs (8 atoms): from 15 s (18 k-points) to 47 s (50 k-points) on 16 vCPUs, summing to 99 s.", "HSE06+SOC single point (8 atoms, 36 k-points): 4.6 min on 16 vCPUs (Intel Xeon).", "Together these used 1.7 vCPU-hours."]}}